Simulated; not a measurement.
{"formula": "Sc6ZrSn", "space_group": "P4/mmm", "property": "Bader charges", "method": {"name": "r²SCAN, with Bader's analysis of an all-electron density by linearised augmented plane waves (LAPW), on the structure that was relaxed by PAW", "program": "The DFT code, after a first analysis in the DFT code", "known_error": "LAPW is used since a first analysis by PAW showed a very flat density between the atoms. There a small change of the density can create, remove or multiply the electrons outside the atoms, and the DFT code warns that even a small error or strain can change an atom's charge by over 1 e. We give no figure for LAPW's own error, and these values are for one functional, one volume and one k-mesh, and for its default basis. A larger basis can still change or remove a faint maximum."}, "notes": ["Sites are numbered by element in the order of the structure's list, and are given only where an element's atoms differ by 0.05 e or more.", "A range is over the atoms of one site, which the magnetic order or its distortion makes unlike.", "A Bader charge is not an oxidation state: in a salt it's usually smaller, and in an alloy it also counts how the atoms share the space.", "Our own script averages the atoms' charges, and gives any maximum of the density on a bond between two like atoms of a non-metal or metalloid to those atoms.", "Electrons between the atoms, as in an electride, count as an atom's unless the density has a maximum there.", "The values leave out spin–orbit coupling."], "caution": "The crystal's structure or ground state is in some doubt; see the notes after the results.", "structure": {"cell": {"a": 6.537, "c": 4.468}, "sites": [["Sc", "2e", 0, 0.5, 0.5], ["Sc", "4j", 0.2446, 0.2446, 0], ["Zr", "1b", 0, 0, 0.5], ["Sn", "1d", 0.5, 0.5, 0.5]], "relaxed_in": "r²SCAN", "starting_structure": "a calculated one from the Alexandria database"}, "values": {"mean_charges_e": {"Sc": 0.79, "Zr": -2.46, "Sn": -2.27}, "charges_of_unlike_sites_e": {"Sc1": 0.73, "Sc2": {"from": 0.75, "to": 0.89}}, "mean_basin_volumes_Å3": {"Sc": 17.6, "Zr": 43.0, "Sn": 42.0}}, "ground_state": {"method": "r²SCAN", "program": "dft", "energy_above_hull_meV_per_atom": 95, "magnetic_order": "antiferromagnetic"}, "notes_on_the_results": {"notes": ["LAPW finds no maxima of the density that belong to no atom, but a small change of the density could create some.", "A run by PAW on the same build, with a cutoff of 700 eV, has no electrons outside the atoms, and the same charges within 0.02 e.", "The LAPW run was spin-polarised, and its cell of 8 atoms ended with an absolute magnetisation of 2.77 μB, for the first analysis's 2.72.", "The remaining notes are on the crystal's structure and ground state.", "DFT often gives a metal weak moments that the real one lacks, so this one's may not be real.", "In its magnetic order, a distortion strains the crystal by up to 2.5% and shifts atoms by up to 0.03 Å, which is averaged out in the structure that is given."]}, "run_times": {"this_property": ["r²SCAN single point with Bader charges, 2 runs (8 atoms, 512 k-points, spin-polarised): 78 s to 2.5 min each on 16 vCPUs (AMD EPYC).", "r²SCAN all-electron LAPW single point with Bader charges (8 atoms, 512 k-points, spin-polarised): 32 min on 4 vCPUs (Intel Xeon).", "r²SCAN single point with Bader charges (8 atoms, 512 k-points, spin-polarised, 700 eV cutoff): 3.2 min on 4 vCPUs (Intel Xeon).", "Together these used 3.4 vCPU-hours."]}}